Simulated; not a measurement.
{"formula": "HfRh2Au", "space_group": "P4/mmm", "property": "Mössbauer parameters", "of": {"nucleus": "197Au"}, "method": {"name": "r²SCAN", "program": "dft", "known_error": "Those of linear gold(I) were 11 to 38% too small, and those of square-planar gold(III) up to 1.9 mm/s off, most of all where the measured one is near zero. These runs use the DFT code's usual PAW data, as the ground state did."}, "notes": ["The hyperfine field rests on the calculated magnetic order, leaves out its orbital and dipolar parts, which can be as large, and isn't given as a value. It has hardly been tested at this nucleus, and may be several times off.", "Spin–orbit coupling is left out, which can move the gradients at and beside Hf and Au. In our tests it moved some heavy elements' by next to nothing, and Bi's in Bi₂Se₃ by over half.", "The gradients are those of the magnetic state, whose order, uneven filling of the orbitals or slight distortion can give a site a gradient or an asymmetry that the structure's symmetry forbids.", "The line was fitted to shifts from −1.47 to +2.45 mm/s, so one outside that range may be further off."], "caution": "The crystal's structure or ground state is in some doubt; see the notes after the results.", "structure": {"cell": {"a": 4.076, "c": 3.801}, "sites": [["Hf", "1a", 0, 0, 0], ["Rh", "2e", 0, 0.5, 0.5], ["Au", "1c", 0.5, 0.5, 0]], "relaxed_in": "r²SCAN", "starting_structure": "a calculated one from the Alexandria database"}, "values": {"sites": {"Au": {"isomer_shift_mm_per_s": null, "quadrupole_splitting_mm_per_s": -0.85, "Vzz_1e21_V_per_m2": -7.97, "asymmetry": 0, "Vzz_axis": "along c", "contact_hyperfine_field_T": null}}}, "ground_state": {"method": "r²SCAN", "program": "dft", "energy_above_hull_meV_per_atom": 0, "magnetic_order": "ferromagnetic", "kind_of_order_is_decided_in_this_method": false}, "notes_on_the_results": {"notes": ["The parameters are for atoms at rest. Velocities are for the γ ray of 77.3 keV. The splitting has the sign of eQVzz, for the ground level's tabulated quadrupole moment Q of +547 mb (Stone, IAEA, INDC(NDS)-0833, 2021).", "At Au the isomer shift comes out as +3.47 mm/s.", "At Au the calculation gives a contact hyperfine field of −22.2 T, counted as positive along the crystal's net spin moment.", "By Löwdin's projections in the DFT code, Au's d orbitals hold 9.50 electrons, and dxy + dx²−y² − (dxz + dyz)/2 − dz² is −0.03, with z along the axis of Vzz. These counts move charge from anions to cations, so they compare only between sites with like neighbours, and to about 0.03 electron. A positive imbalance makes Vzz more positive, but uneven p orbitals, which aren't counted, often outweigh it.", "The isomer shift is against a source in Pt, from the density at the nucleus by a straight line that is fitted to the measured shifts of 12 sites. It misses those by nearly a fifth of their range, so the shift isn't given as a value.", "The remaining notes are on the crystal's structure and ground state.", "The magnetic order is undecided, since the lowest states are too close to rank with confidence. DFT often gives a metal weak moments that the real one lacks, so this one's may not be real."]}, "run_times": {"this_property": ["r²SCAN single point with electric field gradients (4 atoms, 15,680 k-points, spin-polarised): 73 s on 16 vCPUs (Intel Xeon).", "r²SCAN single point with electric field gradients on a coarser k-mesh as a check (4 atoms, 5,880 k-points, spin-polarised): 75 s on 4 vCPUs (Intel Xeon).", "r²SCAN single point (4 atoms, 3,072 k-points, spin-polarised): 62 s on 4 vCPUs (AMD EPYC).", "Together these used 29 vCPU-minutes."]}}